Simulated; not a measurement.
{"material": "amorphous B₆₄Si₃₆ oxide", "family": "silicate glasses and oxynitrides", "design": {"base": "Si", "second": "B", "second_percent": 64, "third": null, "third_percent": 0, "fourth": null, "fourth_percent": 0, "nitrogen": 0}, "nominal_atomic_percent": {"B": 23.88, "O": 62.69, "Si": 13.43}, "method": "One cell of this glass, which learned potentials quenched from the melt and DFT then relaxed. One cell's values scatter about the glass's. Springs kept the hot anions from pairing. So fast a quench leaves more disorder than a real glass has, and the composition may really crystallise or unmix. VASP then calculated the cells in r²SCAN+rVV10 at one k-point, without spin. A cell counts as relaxed if no force is over 0.15 eV/Å. A learned potential proposes how the ions follow a strain or a field, and directions in which it slides are pinned. That can leave one cell's modulus a fifth too high. The moduli are Voigt's averages, an upper bound. Neighbours are counted within 1.32 times the cation's usual distance to its three nearest anions, and their means are over the cations. The mean bond length averages each kind of bond's median. The formation energy is from the elements' crystals and molecules, whose runs had their own cutoff and k-meshes, with no correction. The electrons' responses are plain r²SCAN's. The spectrum is of independent electrons on a finer mesh, with the empty bands raised by HSE06's shift. Tauc's line is fitted where α is 30,000 to 200,000 per cm, and no gap is given where it ends well below the cells' lowest transitions. The index is at 633 nm, from ε∞ in a finite field, with that spectrum's dispersion.", "check_against_measurements": {"summary": "Against measurements on dense films and bulk glasses of oxides and oxynitrides, this method's mean error, and its root-mean-square error in a change, were: density 1% low and 5% (45 cases); Young's modulus 18% low and 21% (29 cases); index 1% high and 3% (34 cases); dielectric constant κ 3% low and 37% (76 cases); Tauc gap 13% low and 23% (31 cases, and 1 with no value). Over amorphous materials of all sorts, they were 1% high and 2% for 50 bond lengths, and 1% high and 13% for 53 coordination numbers. No formation energy or thermal conductivity was compared.", "properties": {"density": {"bar": "met", "least_change_taken_as_resolved": "12%"}, "Young's modulus": {"bar": "missed, with an error in a change of 21% (23% among films), against a bar of 11% and 64% for predicting no change", "least_change_taken_as_resolved": "26%"}, "refractive index": {"bar": "missed, with an error in a change of 4.1% among films, against a bar of 3.5% and 19% for predicting no change", "least_change_taken_as_resolved": "7%"}, "dielectric constant κ": {"bar": "missed, with an error in a change of 37% (45% among films), against a bar of 15% and 90% for predicting no change", "least_change_taken_as_resolved": "57%"}, "Tauc gap": {"bar": "missed, with an error in a change of 23%, against a bar of 9% and 39% for predicting no change", "least_change_taken_as_resolved": "26%"}, "mean bond length": {"bar": "missed, with an error in a change of 2.7% among films, against a bar of 2% and 22% for predicting no change", "least_change_taken_as_resolved": "4%"}, "mean coordination number": {"bar": "missed, with an error in a change of 13% (15% among films), against a bar of 10% and 69% for predicting no change", "least_change_taken_as_resolved": "17%"}}}, "atoms_in_the_cell": {"B": 24, "O": 64, "Si": 14}, "density_g_per_cm3": 2.126, "youngs_modulus_gpa": 38.52, "mean_coordination": 3.368, "mean_bond_length_angstrom": 1.477, "formation_energy_ev_per_atom": -2.709, "static_dielectric_constant": 4.451, "refractive_index": 1.489, "tauc_gap_ev": 8.217, "bulk_modulus_gpa": 22.685, "shear_modulus_gpa": 15.826, "electronic_dielectric_constant": 2.195, "hse06_gap_between_levels_at_gamma_ev": 7.623, "failures": [], "structure_from_the_learned_potential": {"cubic_cell_side_angstrom": 10.957, "positions_angstrom": {"B": [[2.283, 2.551, 1.797], [9.64, 5.968, 9.711], [10.416, 7.509, 6.56], [2.626, 2.221, 10.45], [3.818, 2.22, 8.188], [7.416, 4.96, 9.737], [1.348, 9.812, 5.44], [2.298, 5.289, 6.44], [8.963, 3.092, 3.379], [6.975, 1.376, 10.21], [3.837, 9.379, 1.177], [5.277, 9.513, 6.738], [8.947, 7.999, 10.895], [6.436, 6.301, 3.365], [1.897, 3.615, 4.745], [0.331, 2.517, 3.233], [6.443, 7.738, 10.65], [10.006, 1.381, 7.632], [7.303, 10.409, 5.556], [5.88, 10.082, 2.503], [5.014, 6.349, 1.183], [3.82, 4.442, 1.914], [5.706, 3.941, 3.577], [7.826, 8.392, 3.264]], "O": [[10.207, 7.405, 5.219], [1.321, 2.526, 10.161], [2.96, 6.432, 6.739], [0.527, 9.769, 1.434], [2.605, 3.835, 2.134], [0.332, 9.681, 4.537], [4.482, 0.763, 5.341], [5.153, 9.554, 1.476], [1.677, 7.679, 0.32], [0.674, 7.663, 2.924], [0.236, 6.6, 7.18], [0.925, 9.698, 9.819], [8.382, 5.738, 9.174], [2.325, 4.849, 5.153], [9.978, 2.219, 3.062], [2.983, 1.937, 0.783], [10.213, 2.226, 8.682], [3.444, 9.494, 10.818], [8.718, 3.563, 4.613], [7.959, 10.019, 8.348], [6.973, 9.427, 2.988], [6.295, 5.1, 4.016], [4.931, 2.789, 7.616], [5.62, 6.685, 2.347], [4.937, 3.888, 2.453], [7.557, 4.526, 0.075], [9.87, 4.417, 6.832], [5.525, 0.365, 2.98], [7.438, 7.158, 3.73], [9.374, 9.284, 10.891], [9.849, 8.426, 7.399], [1.593, 4.529, 7.389], [3.636, 2.292, 9.537], [7.46, 1.887, 0.414], [4.25, 8.655, 6.558], [6.344, 4.576, 8.985], [9.809, 3.156, 0.173], [1.953, 0.064, 5.518], [9.499, 1.864, 6.47], [6.203, 8.534, 9.585], [3.896, 5.551, 1.146], [5.881, 2.778, 4.262], [8.183, 3.517, 2.337], [2.958, 8.972, 2.168], [1.232, 1.927, 2.385], [10.426, 0.683, 10.831], [0.679, 3.468, 4.157], [8.59, 10.051, 5.809], [9.17, 8.666, 3.166], [7.084, 0.693, 5.065], [5.374, 10.285, 7.881], [2.937, 1.546, 7.399], [7.388, 3.438, 6.841], [10.69, 5.203, 9.275], [9.839, 7.004, 10.561], [6.45, 0.124, 10.217], [10.26, 0.038, 7.718], [7.076, 2.058, 9.022], [2.67, 8.125, 8.689], [7.665, 7.667, 0.306], [2.702, 2.542, 4.947], [1.69, 8.749, 6.248], [5.414, 6.897, 0.013], [6.281, 9.521, 5.812]], "Si": [[8.285, 3.246, 0.743], [1.452, 8.46, 1.749], [0.092, 5.086, 7.694], [9.168, 9.868, 7.303], [10.788, 10.091, 0.007], [6.494, 10.002, 9.019], [3.014, 1.223, 5.811], [10.709, 2.144, 10.228], [10.544, 8.347, 3.956], [8.864, 3.334, 6.194], [5.707, 1.185, 4.369], [6.413, 3.221, 8.099], [2.192, 8.709, 10.099], [2.874, 7.998, 7.09]]}}, "structure_relaxed_by_dft": {"cubic_cell_side_angstrom": 10.94, "positions_angstrom": {"B": [[2.273, 2.518, 1.818], [9.642, 5.961, 9.701], [10.405, 7.496, 6.554], [2.625, 2.212, 10.449], [3.805, 2.208, 8.178], [7.398, 4.965, 9.716], [1.334, 9.8, 5.416], [2.313, 5.288, 6.413], [8.936, 3.095, 3.384], [6.955, 1.378, 10.21], [3.843, 9.369, 1.161], [5.268, 9.516, 6.718], [8.925, 7.991, 10.887], [6.416, 6.297, 3.372], [1.903, 3.6, 4.734], [0.313, 2.481, 3.248], [6.423, 7.728, 10.625], [10.007, 1.378, 7.618], [7.308, 10.386, 5.543], [5.884, 10.079, 2.489], [4.995, 6.335, 1.174], [3.807, 4.42, 1.922], [5.697, 3.932, 3.577], [7.814, 8.381, 3.256]], "O": [[10.188, 7.401, 5.212], [1.32, 2.545, 10.174], [2.967, 6.437, 6.704], [0.528, 9.742, 1.436], [2.598, 3.805, 2.158], [0.322, 9.667, 4.507], [4.486, 0.744, 5.345], [5.157, 9.553, 1.461], [1.684, 7.663, 0.309], [0.691, 7.632, 2.92], [0.255, 6.585, 7.16], [0.909, 9.684, 9.805], [8.384, 5.724, 9.166], [2.327, 4.841, 5.127], [9.939, 2.203, 3.067], [2.975, 1.913, 0.798], [10.204, 2.221, 8.675], [3.438, 9.49, 10.788], [8.701, 3.576, 4.615], [7.957, 10.032, 8.329], [6.982, 9.43, 2.972], [6.267, 5.097, 4.027], [4.907, 2.797, 7.602], [5.631, 6.665, 2.322], [4.936, 3.87, 2.445], [7.523, 4.524, 0.07], [9.869, 4.41, 6.832], [5.52, 0.372, 2.977], [7.401, 7.167, 3.755], [9.342, 9.283, 10.882], [9.836, 8.402, 7.404], [1.614, 4.52, 7.368], [3.629, 2.272, 9.529], [7.448, 1.885, 0.432], [4.22, 8.685, 6.537], [6.321, 4.595, 8.957], [9.782, 3.168, 0.172], [1.949, 0.062, 5.494], [9.494, 1.864, 6.457], [6.212, 8.519, 9.547], [3.873, 5.536, 1.154], [5.868, 2.772, 4.269], [8.163, 3.537, 2.34], [2.967, 8.95, 2.154], [1.218, 1.889, 2.398], [10.416, 0.695, 10.828], [0.671, 3.428, 4.173], [8.595, 10.013, 5.79], [9.164, 8.614, 3.123], [7.087, 0.692, 5.061], [5.374, 10.293, 7.86], [2.928, 1.521, 7.392], [7.383, 3.429, 6.845], [10.696, 5.196, 9.267], [9.831, 7.004, 10.552], [6.438, 0.121, 10.207], [10.267, 0.033, 7.695], [7.042, 2.073, 9.027], [2.655, 8.117, 8.661], [7.641, 7.652, 0.309], [2.717, 2.534, 4.943], [1.662, 8.738, 6.233], [5.381, 6.898, 0.002], [6.279, 9.507, 5.8]], "Si": [[8.26, 3.256, 0.749], [1.461, 8.435, 1.744], [0.116, 5.075, 7.686], [9.168, 9.849, 7.292], [10.762, 10.082, 0.016], [6.49, 9.996, 8.998], [3.014, 1.209, 5.8], [10.695, 2.156, 10.224], [10.53, 8.321, 3.934], [8.855, 3.337, 6.191], [5.705, 1.181, 4.37], [6.388, 3.228, 8.089], [2.185, 8.702, 10.07], [2.86, 8.0, 7.062]]}}, "run_times": ["melt and quench on the learned potential PET-MAD-S 1.6 (with VASP's single points, to correct its pressure), 6 runs (99 to 102 atoms): 6,067 to 10,093 s each on 4 vCPUs (AMD EPYC).", "r²SCAN+rVV10 relaxation in VASP, 6 runs (99 to 102 atoms): 343 to 1,279 s each on 16 vCPUs (AMD EPYC, Intel Xeon).", "r²SCAN response to a field in VASP, 4 runs (99 to 102 atoms): 839 to 1,749 s each on 16 vCPUs (AMD EPYC).", "r²SCAN response to a field in VASP (again, by damped steps, as the Born charges had missed their sum rule), 3 runs (99 to 102 atoms): 2,004 to 2,321 s each on 16 vCPUs (AMD EPYC).", "r²SCAN+rVV10 force constants in VASP, 4 runs (99 to 102 atoms): 485 to 731 s each on 16 vCPUs (AMD EPYC, Intel Xeon).", "r²SCAN+rVV10 elastic constants in VASP, 6 runs (99 to 102 atoms): 627 to 1,162 s each on 16 vCPUs (AMD EPYC, Intel Xeon).", "HSE06 levels in VASP, 4 runs (99 to 102 atoms): 124 to 159 s each on 16 vCPUs (AMD EPYC, Intel Xeon).", "r²SCAN optical spectrum in VASP, 4 runs (99 to 102 atoms): 477 to 611 s each on 16 vCPUs (AMD EPYC)."]}